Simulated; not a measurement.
{"formula": "Sr2BiAlS5", "space_group": "Cmc2_1", "property": "Seebeck coefficient against doping and temperature", "of": {"carriers": "holes"}, "method": {"name": "Boltzmann equation at a constant relaxation time, on r²SCAN's bands with spin–orbit coupling", "program": "The DFT code and BoltzTraP2 26.3.1", "known_error": "In our only tests with gaps over 1 eV in r²SCAN, on three oxides and TiCoSb, whose gaps reach 2.2 eV, it fell short of all 14 measured coefficients, typically by a third. Our checks add no k-points between the lines that a note describes, so a value can occasionally be off by several times what they show, above all where many bands cross near an edge, as in a supercell."}, "notes": ["Each mass is that of one parabolic band with as many holes and the same conductivity or Seebeck coefficient.", "The values without an axis are for grains of all orientations side by side.", "While one sign of carrier conducts, the coefficient depends on how the relaxation time changes with energy, and not on its length. The second set of values has scattering in proportion to the density of states, which in doped crystals missed measurements by more, nearly always falling short, and sometimes had the wrong sign.", "The highest power factor is sought among the dopings of 10¹⁷ to 10²¹ per cm³ that give the coefficient the carriers' own sign, and leave the Fermi level within 0.5 eV of the gap.", "Doping only moves the Fermi level in the static crystal's bands, which is crude at 10²¹ per cm³. Phonon drag and polarons are left out, and whether the crystal can be so doped or so heated isn't calculated.", "The remaining notes are on the crystal's structure and ground state.", "Without spin–orbit coupling, the gap in r²SCAN of a compound of Pb, Bi or Po can be far wider than the real one, as it is in PbTe and Bi₂Te₃.", "With spin–orbit coupling a gap in r²SCAN is usually too narrow, so it needn't be nearer the real one than the gap without."], "values": {"net_doping_per_cm3": [1e+18, 1e+19, 1e+20, 1e+21], "seebeck_coefficient_microvolt_per_K": {"300 K": [605, 408, 218, 71], "600 K": [692, 494, 298, 116], "900 K": [732, 533, 336, 142]}, "seebeck_coefficient_with_scattering_by_density_of_states_microvolt_per_K": {"300 K": [534, 337, 157, 39], "600 K": [639, 441, 248, 93], "900 K": [698, 500, 305, 130]}, "seebeck_coefficient_by_axis_microvolt_per_K": {"a": {"300 K": [602, 404, 214, 59], "600 K": [684, 486, 289, 109], "900 K": [726, 528, 330, 140]}, "b": {"300 K": [612, 416, 241, 123], "600 K": [739, 541, 346, 151], "900 K": [764, 566, 367, 161]}, "c": {"300 K": [608, 410, 220, null], "600 K": [687, 489, 292, 108], "900 K": [725, 526, 328, null]}}, "conductivity_over_relaxation_time_1e18_per_ohm_m_s": {"300 K": [0.023, 0.23, 2.3, 17], "600 K": [0.019, 0.19, 1.8, 15], "900 K": [0.016, 0.16, 1.5, 13]}, "conductivity_over_relaxation_time_by_axis_1e18_per_ohm_m_s": {"a": {"300 K": [0.038, 0.38, 3.7, 25], "600 K": [0.029, 0.29, 2.8, 22], "900 K": [0.024, 0.24, 2.3, 19]}, "b": {"300 K": [0.0069, 0.069, 0.64, 8.0], "600 K": [0.0073, 0.073, 0.74, 8.2], "900 K": [0.0075, 0.075, 0.75, 7.6]}, "c": {"300 K": [0.025, 0.25, 2.4, 18], "600 K": [0.02, 0.2, 1.9, 15], "900 K": [0.016, 0.16, 1.6, null]}}, "undoped_seebeck_coefficient_microvolt_per_K": {"900 K": -139}, "undoped_seebeck_coefficient_with_scattering_by_density_of_states_microvolt_per_K": {"900 K": -494}, "undoped_seebeck_coefficient_by_axis_microvolt_per_K": {"a": {"900 K": -397}, "b": {"900 K": -272}, "c": {"900 K": 1041}}, "undoped_conductivity_over_relaxation_time_1e18_per_ohm_m_s": {"900 K": 6.9e-05}, "undoped_conductivity_over_relaxation_time_by_axis_1e18_per_ohm_m_s": {"a": {"900 K": 0.00013}, "b": {"900 K": 3.8e-05}, "c": {"900 K": 3.4e-05}}, "undoped_carriers_of_each_sign_per_cm3": {"900 K": 1900000000000000.0}, "fermi_level_below_the_valence_band_top_eV": {"300 K": [-0.11, -0.05, 0.01, 0.13], "600 K": [-0.29, -0.17, -0.05, 0.11], "900 K": [-0.49, -0.31, -0.13, 0.08]}, "conductivity_mass_in_electron_masses": {"300 K": [1.2, 1.2, 1.2, 1.7], "600 K": [1.5, 1.5, 1.5, 1.9], "900 K": [1.8, 1.8, 1.8, 2.1]}, "seebeck_mass_in_electron_masses": {"300 K": [2.4, 2.4, 2.4, 2.4], "600 K": [2.3, 2.3, 2.3, 2.2], "900 K": [2.1, 2.1, 2.1, 1.9]}, "highest_power_factor_over_relaxation_time_1e10_W_per_m_K2_s": {"300 K": 12, "600 K": 24, "900 K": 29}, "doping_at_that_power_factor_per_cm3": {"300 K": 2e+20, "600 K": 5e+20, "900 K": 6e+20}, "seebeck_coefficient_at_that_power_factor_microvolt_per_K": {"300 K": 153, "600 K": 171, "900 K": 183}, "gap_of_these_bands_eV": 1.91}, "structure": {"cell": {"a": 3.971, "b": 17.741, "c": 12.581}, "sites": [["Sr", "4a", 0, 0.1115, 0], ["Sr", "4a", 0, 0.1262, 0.3504], ["Bi", "4a", 0, 0.2032, 0.646], ["Al", "4a", 0, 0.4505, 0.263], ["S", "4a", 0, 0.0245, 0.6716], ["S", "4a", 0, 0.2867, 0.9951], ["S", "4a", 0, 0.3271, 0.31], ["S", "4a", 0, 0.3484, 0.6729], ["S", "4a", 0, 0.4919, 0.9184]], "relaxed_in": "r²SCAN", "starting_structure": "a calculated one from the Alexandria database"}, "ground_state": {"method": "r²SCAN", "program": "dft", "energy_above_hull_meV_per_atom": 12, "magnetic_order": "none"}, "notes_on_the_results": {"notes": ["The bands have a gap of 1.91 eV, against a gap of 2.46 eV without spin–orbit coupling.", "The sums count the calculated bands' states within 1.2 eV of the band edges, with BoltzTraP2's limit on the Fermi function's argument (fd._FD_XMAX) set to 60. For the second set, our script finds the mean squared velocity at each energy in bins of 0.005 meV, on up to eight randomly shifted k-meshes.", "BoltzTraP2 interpolated the bands from 294 k-points that symmetry leaves distinct, and misses further points near the edges by about 1 meV. The crystal's lattice planes lie up to 12.6 Å apart, so each k-point near a band edge was put on a line of 12 across the zone, at right angles to those planes. As a check, the sums were repeated with lines of half as many, and with a Fourier series that is smoother from one line to the next, each time with other random shifts. That changes the given tables of Seebeck coefficients and conductivities by 5% or less, with a coefficient's size taken as at least 86 μV/K and at most 500. Any that it changes by over 5%, or doesn't give, is null, as is an axis's coefficient wherever its conductivity is. So is any mass or power factor that rests on one, or itself changes by over 10%, or whose best doping isn't settled.", "The undoped values hang on the gap, and the coefficient above all on the assumption that electrons and holes have the same relaxation time. At 900 K they hold only for a perfect crystal, since a real one's defects can outnumber so few carriers. At 300 and 600 K so few carriers cross the gap that they aren't given."]}, "run_times": {"this_property": ["r²SCAN+SOC single point with band energies, 3 runs (18 atoms, 24 k-points): from 63 s (bands at 28 k-points) to 2.5 min (bands at 127 k-points) on 16 vCPUs (Intel Xeon), summing to 4.9 min.", "r²SCAN+SOC single point with band energies (18 atoms, 24 k-points, bands at 147 k-points): 5.0 min on 16 vCPUs (Intel Xeon).", "BoltzTraP2, band interpolation and Boltzmann transport, 3 runs (18 atoms, 32 bands): from 13 s to 23 s (both of those: 294 irreducible k-points) on 4 vCPUs (Intel Xeon), summing to 54 s.", "Together these used 2.7 vCPU-hours."]}}